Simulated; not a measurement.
{"subject": "A step of wet etching: the Hf–N bond of HfF₃–NH₂, attacked in water by H₃PO₄, with 3 further water molecules", "context": "The cluster is a free molecule that stands for one site of the oxidised surface of a nitride of Hf, with no lattice to hold it. A metal starts with at most four neighbours here, fewer than it has in many solids, and so may react far more easily than its film. Its levels include its uptake of water, which is taken to be fast, so they aren't like for like with a nonmetal's. It can take up only the case's own few waters, which it shares with any second metal, so it may still have too few. The etchant is met in hot phosphoric acid. Clusters and etchants are crossed systematically, so this needn't be a workable etch, and one step's rate isn't a film's etch rate.", "cluster_smiles": "[F][Hf:1]([F])([F])[NH2:2]", "etchant_smiles": "[OH:3]P(O)(O)=O", "numbered_atoms": "1 is the centre, 2 leaves it, and 3 or an atom like it attacks. Protons on N, O, S and halogens are free to move, so the names are of the starting forms.", "total_charge": 0, "method": {"search": "A learned potential (OrbMol-v2), with a correction for the solvent that we fitted to DFT, searched at random for the complexes, intermediates and saddles, with protons passing directly or by way of the other molecules. It kept only paths on which the named etchant breaks the named bond, though a water may bind the centre too, and which leave the cluster's other bonds whole. So an attack by another of the molecules, on another bond or on a capping group may be faster. Most of that search ran on a quicker network that we taught to copy the potential, which then refined the lowest. A second search tried more of the waters on each metal, and other ways of sharing them and their protons, at the minima and saddles of the likelier paths, and a third did so again at those that then seemed to decide the barrier. DFT converged those that seemed clearly lower, and ωB97M-V chose among them. B3LYP-D4 binds each of a metal's ligands about 10 kJ/mol more weakly than ωB97M-V. That, and its liking for H₃O⁺, were then allowed for in choosing those forms, the paths and the side wells. All structures are closed shells, so no path by way of radicals, or of the solid's own electrons and holes, was searched.", "structures_and_vibrations": "B3LYP-D4 in PySCF, in a C-PCM continuum of water with SMD's radii (but at least 2 Å for metals), then converged the lowest candidates, followed each saddle downhill to both its ends by relaxations in short steps, and gave the vibrations, by differences of its forces. Its basis is def2-SVP on H to F, and def2-TZVP on heavier atoms without the main groups' f functions, with diffuse functions on N, chalcogens and halogens. Every structure, vibration and energy here is from DFT or beyond. ", "energies": "Final energies are single points by PySCF, in the def2-TZVPD basis with density fitting, in SMD's continuum of water at 25 °C, with SMD18's radii for Br and I and at least 2 Å for each metal. Elements past Kr have def2's scalar-relativistic core potentials, and there is no other relativity, no spin–orbit coupling and no counterpoise correction. The second continuum is C-PCM, with 1.2 times the van der Waals radii (1.32 Å for H, and at least 2.4 Å for metals) and no surface tensions. The values in a vacuum are on the same structures. There most ions with two or more negative charges don't bind their last electrons, which only the basis holds in. CCSD(T) is a composite estimate of its basis limit in a vacuum, with ωB97M-V's solvation energy added: Hartree–Fock in quadruple zeta, MP2's correlation extrapolated from triple and quadruple zeta (both by PySCF), and Psi4's DLPNO-CCSD(T) less its local MP2 in triple zeta, with its normal cut-offs, but for a tight one on pairs and looser ones on triples. The bases are jun-cc-pV(n+d)Z for H, B to F and Al to Cl, cc-pwCVnZ for the d block, and aug-cc-pwCVnZ less its highest diffuse shell for the heavier p block, with core potentials from Cu on. The d block's outer cores and the heavier p block's d shells are correlated, and other cores are frozen. On 14 small reactions of ours, the local approximation was 0.014 eV (0.6% of their mean size) from canonical CCSD(T) on average, and at most 0.04 eV (3%), and bound every complex a little too weakly.", "charges_and_bond_orders": "Charges, Wiberg's bond orders (both in intrinsic atomic orbitals) and frontier levels are ωB97M-V's in SMD. Atoms are numbered by their lines in that point's own structure, and angles are in degrees.", "free_energies": "A free energy adds to each method's energy the zero-point and thermal terms of a rigid rotor and harmonic oscillator, with Grimme's free-rotor entropy for soft modes, at 1 mol/L. Each state is the lowest arrangement that was found for it, with no symmetry number or entropy of conformers, so values are for one bond. Changes of conformer and of hydrogen bonds, the moves of protons away from an intermediate's centre or within the reactants' and products' complexes, and a metal's uptake of water are all taken to be fast.", "barriers_and_rates": "The barrier is the largest rise in free energy along the path, from the separate reactants, their complex, or any intermediate that is reached before that rise's top. B3LYP-D4, with estimated thermal terms, judges which minima off the path are so reached. But where such a minimum seemed deep enough to raise the barrier, and its way in lay within about 30 kJ/mol of that top, ωB97M-V at 25 °C settles it for all methods. Every method's barrier is along the path that is lowest by ωB97M-V, which needn't be its own lowest. Rates are Eyring's, with no tunnelling or recrossing. The continuum is that of pure water at 25 °C at every temperature, which is a rough stand-in for a hot or concentrated bath, and its own entropy is counted in the energy. Bringing molecules together costs a gas's entropy here, so a barrier from the separate reactants probably grows too fast with temperature, by roughly 15 kJ/mol in 100 K, and these rates give no reliable activation energy."}, "known_errors": "These calculations missed their check against measurements, in every method. On 31 measured rates of molecules in water, ωB97M-V's barriers are 13 kJ/mol (17%) off on average, which is over a hundredfold in rate. It orders 49 of 53 clearly different pairs of molecules' rates rightly, but its differences are about as far off as the measured ones are large. Against 19 etch rates of Si, Ge and their compounds, each taken as one site's barrier, it's 27 kJ/mol (30%) off, and orders only 16 of 21 clear pairs rightly, so it doesn't predict selectivities. Its 22 activation energies are 30 kJ/mol (51%) too low on average. No molecule tested an oxidation, fluoride's attack on Si, or any bond of Si or Ge but Si–O, and nothing tested HfO₂, ZrO₂, a low-k film or any III–V compound but AlN. For metals, ωB97M-V's barriers are 15 kJ/mol (29%) too low on average for eight exchanges on dissolved Al and Ga. Against nine etch rates of metals' oxides they are 44 (54%) too low, and order only 8 of 14 clear pairs rightly. In our own tests, three new searches in place of the one, with an earlier and less thorough way of following them up, moved 102 barriers by 4 kJ/mol (6%) on average, 13 of them by over 10, and by at most 26. Converging and vibrating the structures again in a triple-zeta basis on every atom moved 21 smaller cases' barriers by 1.2 kJ/mol (1.4%) on average, and by at most 4. The forces leave out the grid's response. Adding it, on a finer grid, moved 34 structures' free energies by 0.3 kJ/mol on average (0.4% of a typical barrier), and by at most 3.", "separate_reactants": {"about": "The zero of every level is the cluster alone at 1 mol/L, and the etchant together with its waters at 1 mol/L, each in the continuum. Its metal has taken up no more water there, so the other levels include any that it then binds.", "cluster": {"centre": "Hf2", "centre's_charge": 2.04, "centre's_neighbours": [{"atoms": "Hf2–N1", "group": "NH₂, which leaves", "length_ang": 2.023, "bond_order": 1.01, "charge": -1.0, "hydrogen_bonds_accepted": 0}, {"atoms": "Hf2–F3", "group": "F", "length_ang": 1.959, "bond_order": 0.73, "charge": -0.57, "hydrogen_bonds_accepted": 0, "angle_from_the_leaving_atom": 108}, {"atoms": "Hf2–F4", "group": "F", "length_ang": 1.95, "bond_order": 0.76, "charge": -0.55, "hydrogen_bonds_accepted": 0, "angle_from_the_leaving_atom": 107}, {"atoms": "Hf2–F5", "group": "F", "length_ang": 1.953, "bond_order": 0.75, "charge": -0.56, "hydrogen_bonds_accepted": 0, "angle_from_the_leaving_atom": 106}], "highest_filled_eV": -9.824, "lowest_empty_eV": 0.682}, "etchant_with_its_waters": {"molecules": "H₃PO₄ + 3 H₂O", "highest_filled_eV": -11.023, "imaginary_modes_counted_as_real_per_cm": ["14i"]}}, "mechanism": "binding first: the metal takes a new group, beside its waters or in place of one, and the bond breaks afterwards", "lowest_path_found": [{"point": "the reactants' complex", "molecules": "HfH₉NO₃F₃⁺ + H₂PO₄⁻", "free_energy_at_25_C_kJ_per_mol": {"ωB97M-V": -163.4, "PBE0-D3(BJ)": -143.0, "r²SCAN-D4": -162.6, "LC-ωPBE-D3(BJ)": -158.9, "ωB97M-V in C-PCM": -189.1}, "energy_without_thermal_terms_by_ωB97M-V_kJ_per_mol": -250.4, "centre": "Hf2", "centre's_charge": 1.87, "centre's_neighbours": [{"atoms": "Hf2–N5", "group": "NH₃, which leaves", "length_ang": 2.337, "bond_order": 0.41, "charge": -0.77, "hydrogen_bonds_accepted": 0}, {"atoms": "Hf2–F1", "group": "F", "length_ang": 1.997, "bond_order": 0.65, "charge": -0.59, "hydrogen_bonds_accepted": 0, "angle_from_the_leaving_atom": 76}, {"atoms": "Hf2–F3", "group": "F", "length_ang": 1.991, "bond_order": 0.67, "charge": -0.59, "hydrogen_bonds_accepted": 0, "angle_from_the_leaving_atom": 77}, {"atoms": "Hf2–F4", "group": "F", "length_ang": 1.988, "bond_order": 0.67, "charge": -0.58, "hydrogen_bonds_accepted": 0, "angle_from_the_leaving_atom": 77}, {"atoms": "Hf2–O11", "group": "OH₂", "length_ang": 2.286, "bond_order": 0.35, "charge": -0.7, "hydrogen_bonds_accepted": 0, "angle_from_the_leaving_atom": 136}, {"atoms": "Hf2–O12", "group": "OH₂", "length_ang": 2.282, "bond_order": 0.36, "charge": -0.72, "hydrogen_bonds_accepted": 0, "angle_from_the_leaving_atom": 131}, {"atoms": "Hf2–O13", "group": "OH₂", "length_ang": 2.306, "bond_order": 0.34, "charge": -0.71, "hydrogen_bonds_accepted": 0, "angle_from_the_leaving_atom": 131}]}, {"point": "saddle 1", "what": "Between the two ends of its descents, Hf2–O8 forms.", "unstable_mode_per_cm": "91i", "that_mode_mostly_changes": ["Hf2–O8"], "free_energy_at_25_C_kJ_per_mol": {"ωB97M-V": -141.1, "PBE0-D3(BJ)": -112.1, "r²SCAN-D4": -136.3, "LC-ωPBE-D3(BJ)": -131.7, "ωB97M-V in C-PCM": -164.1}, "energy_without_thermal_terms_by_ωB97M-V_kJ_per_mol": -232.1, "centre": "Hf2", "centre's_charge": 1.85, "centre's_neighbours": [{"atoms": "Hf2–N5", "group": "NH₃, which leaves", "length_ang": 2.326, "bond_order": 0.42, "charge": -0.77, "hydrogen_bonds_accepted": 0}, {"atoms": "Hf2–F1", "group": "F", "length_ang": 1.985, "bond_order": 0.68, "charge": -0.57, "hydrogen_bonds_accepted": 0, "angle_from_the_leaving_atom": 79}, {"atoms": "Hf2–F3", "group": "F", "length_ang": 2.032, "bond_order": 0.57, "charge": -0.58, "hydrogen_bonds_accepted": 1, "angle_from_the_leaving_atom": 83}, {"atoms": "Hf2–F4", "group": "F", "length_ang": 2.011, "bond_order": 0.62, "charge": -0.56, "hydrogen_bonds_accepted": 1, "angle_from_the_leaving_atom": 76}, {"atoms": "Hf2–O8", "group": "O(P)", "length_ang": 2.909, "bond_order": 0.12, "charge": -1.05, "hydrogen_bonds_accepted": 2, "angle_from_the_leaving_atom": 141}, {"atoms": "Hf2–O11", "group": "OH₂", "length_ang": 2.28, "bond_order": 0.36, "charge": -0.69, "hydrogen_bonds_accepted": 0, "angle_from_the_leaving_atom": 133}, {"atoms": "Hf2–O12", "group": "OH₂", "length_ang": 2.259, "bond_order": 0.37, "charge": -0.69, "hydrogen_bonds_accepted": 0, "angle_from_the_leaving_atom": 149}, {"atoms": "Hf2–O13", "group": "OH₂", "length_ang": 2.314, "bond_order": 0.33, "charge": -0.69, "hydrogen_bonds_accepted": 0, "angle_from_the_leaving_atom": 77}]}, {"point": "intermediate 1", "what": "an intermediate with the bond whole, and a new group other than water on the metal", "molecules": "HfH₇PNO₅F₃ + 2 H₂O", "free_energy_at_25_C_kJ_per_mol": {"ωB97M-V": -193.4, "PBE0-D3(BJ)": -180.9, "r²SCAN-D4": -191.7, "LC-ωPBE-D3(BJ)": -195.6, "ωB97M-V in C-PCM": -225.3}, "energy_without_thermal_terms_by_ωB97M-V_kJ_per_mol": -265.6, "centre": "Hf2", "centre's_charge": 1.87, "centre's_neighbours": [{"atoms": "Hf2–N5", "group": "NH₃, which leaves", "length_ang": 2.357, "bond_order": 0.35, "charge": -0.81, "hydrogen_bonds_accepted": 0}, {"atoms": "Hf2–F1", "group": "F", "length_ang": 1.981, "bond_order": 0.71, "charge": -0.56, "hydrogen_bonds_accepted": 0, "angle_from_the_leaving_atom": 178}, {"atoms": "Hf2–F3", "group": "F", "length_ang": 2.0, "bond_order": 0.65, "charge": -0.55, "hydrogen_bonds_accepted": 1, "angle_from_the_leaving_atom": 83}, {"atoms": "Hf2–F4", "group": "F", "length_ang": 1.982, "bond_order": 0.69, "charge": -0.57, "hydrogen_bonds_accepted": 0, "angle_from_the_leaving_atom": 85}, {"atoms": "Hf2–O6", "group": "O(P)", "length_ang": 2.076, "bond_order": 0.59, "charge": -0.95, "hydrogen_bonds_accepted": 0, "angle_from_the_leaving_atom": 84}, {"atoms": "Hf2–O13", "group": "OH₂", "length_ang": 2.191, "bond_order": 0.43, "charge": -0.71, "hydrogen_bonds_accepted": 0, "angle_from_the_leaving_atom": 86}]}, {"point": "saddle 2", "what": "Between the two ends of its descents, Hf2–N5 breaks.", "unstable_mode_per_cm": "163i", "that_mode_mostly_changes": ["Hf2–N5"], "free_energy_at_25_C_kJ_per_mol": {"ωB97M-V": -145.0, "PBE0-D3(BJ)": -125.4, "r²SCAN-D4": -142.2, "LC-ωPBE-D3(BJ)": -139.9, "ωB97M-V in C-PCM": -176.8}, "energy_without_thermal_terms_by_ωB97M-V_kJ_per_mol": -224.3, "centre": "Hf2", "centre's_charge": 1.86, "centre's_neighbours": [{"atoms": "Hf2–N5", "group": "NH₃, which leaves", "length_ang": 3.018, "bond_order": 0.12, "charge": -0.84, "hydrogen_bonds_accepted": 1}, {"atoms": "Hf2–F1", "group": "F", "length_ang": 1.976, "bond_order": 0.71, "charge": -0.56, "hydrogen_bonds_accepted": 0, "angle_from_the_leaving_atom": 151}, {"atoms": "Hf2–F3", "group": "F", "length_ang": 1.98, "bond_order": 0.69, "charge": -0.57, "hydrogen_bonds_accepted": 0, "angle_from_the_leaving_atom": 64}, {"atoms": "Hf2–F4", "group": "F", "length_ang": 1.982, "bond_order": 0.68, "charge": -0.58, "hydrogen_bonds_accepted": 0, "angle_from_the_leaving_atom": 79}, {"atoms": "Hf2–O8", "group": "O(P)", "length_ang": 2.104, "bond_order": 0.56, "charge": -0.96, "hydrogen_bonds_accepted": 0, "angle_from_the_leaving_atom": 92}, {"atoms": "Hf2–O11", "group": "OH₂", "length_ang": 2.282, "bond_order": 0.34, "charge": -0.7, "hydrogen_bonds_accepted": 0, "angle_from_the_leaving_atom": 134}, {"atoms": "Hf2–O12", "group": "OH₂", "length_ang": 2.278, "bond_order": 0.34, "charge": -0.73, "hydrogen_bonds_accepted": 0, "angle_from_the_leaving_atom": 61}]}, {"point": "the products' complex", "molecules": "HfH₅PO₆F₃⁻ + NH₄⁺ + H₂O", "free_energy_at_25_C_kJ_per_mol": {"ωB97M-V": -211.1, "PBE0-D3(BJ)": -199.8, "r²SCAN-D4": -214.9, "LC-ωPBE-D3(BJ)": -213.8, "ωB97M-V in C-PCM": -237.5}, "energy_without_thermal_terms_by_ωB97M-V_kJ_per_mol": -290.6, "centre": "Hf2", "centre's_charge": 1.87, "centre's_neighbours": [{"atoms": "Hf2–N5", "group": "NH₄, which leaves", "length_ang": 4.07, "bond_order": 0, "charge": -0.61, "hydrogen_bonds_accepted": 0}, {"atoms": "Hf2–F1", "group": "F", "length_ang": 1.976, "bond_order": 0.71, "charge": -0.56, "hydrogen_bonds_accepted": 0}, {"atoms": "Hf2–F3", "group": "F", "length_ang": 2.008, "bond_order": 0.63, "charge": -0.57, "hydrogen_bonds_accepted": 1}, {"atoms": "Hf2–F4", "group": "F", "length_ang": 1.99, "bond_order": 0.67, "charge": -0.58, "hydrogen_bonds_accepted": 0}, {"atoms": "Hf2–O8", "group": "O(P)", "length_ang": 2.056, "bond_order": 0.65, "charge": -0.96, "hydrogen_bonds_accepted": 0}, {"atoms": "Hf2–O11", "group": "OH₂", "length_ang": 2.198, "bond_order": 0.42, "charge": -0.71, "hydrogen_bonds_accepted": 0}, {"atoms": "Hf2–O12", "group": "OH₂", "length_ang": 2.261, "bond_order": 0.35, "charge": -0.72, "hydrogen_bonds_accepted": 0}]}], "barrier": {"at_25_C_kJ_per_mol": {"ωB97M-V": 48.5, "PBE0-D3(BJ)": 55.5, "r²SCAN-D4": 49.5, "LC-ωPBE-D3(BJ)": 55.6, "ωB97M-V in C-PCM": 48.5}, "range_over_the_methods_kJ_per_mol": 7.1, "that_range_as_percent_of_ωB97M-V's_barrier": 15, "by_ωB97M-V_it_runs": "from intermediate 1 to saddle 2", "its_parts_by_ωB97M-V_kJ_per_mol": {"energy_in_a_vacuum": 57.3, "the_continuum": -16.1, "zero_point_energy": 2.4, "thermal_enthalpy": -2.8, "minus_T_times_entropy": 7.6}, "the_same_rise_by_the_structures'_B3LYP-D4_kJ_per_mol": 58.8}, "rates": [{"celsius": 25, "barrier_by_ωB97M-V_kJ_per_mol": 48.5, "log10_of_the_rate_per_second_with_1_mol_per_L_of_etchant": {"ωB97M-V": 4.3, "PBE0-D3(BJ)": 3.1, "r²SCAN-D4": 4.1, "LC-ωPBE-D3(BJ)": 3.0, "ωB97M-V in C-PCM": 4.3}}, {"celsius": 80, "barrier_by_ωB97M-V_kJ_per_mol": 49.6, "log10_of_the_rate_per_second_with_1_mol_per_L_of_etchant": {"ωB97M-V": 5.5, "PBE0-D3(BJ)": 4.5, "r²SCAN-D4": 5.4, "LC-ωPBE-D3(BJ)": 4.5, "ωB97M-V in C-PCM": 5.5}}, {"celsius": 160, "barrier_by_ωB97M-V_kJ_per_mol": 51.2, "log10_of_the_rate_per_second_with_1_mol_per_L_of_etchant": {"ωB97M-V": 6.8, "PBE0-D3(BJ)": 5.9, "r²SCAN-D4": 6.7, "LC-ωPBE-D3(BJ)": 5.9, "ωB97M-V in C-PCM": 6.8}}], "other_minima": [{"point": "intermediate 2", "what": "an intermediate with the bond whole, and a new group other than water on the metal", "molecules": "HfH₇PNO₅F₃ + 2 H₂O", "free_energy_at_25_C_kJ_per_mol": {"ωB97M-V": -173.6, "PBE0-D3(BJ)": -154.4, "r²SCAN-D4": -171.6, "LC-ωPBE-D3(BJ)": -172.5, "ωB97M-V in C-PCM": -203.0}, "energy_without_thermal_terms_by_ωB97M-V_kJ_per_mol": -244.5, "centre": "Hf2", "centre's_charge": 1.81, "centre's_neighbours": [{"atoms": "Hf2–N5", "group": "NH₃, which leaves", "length_ang": 2.328, "bond_order": 0.41, "charge": -0.78, "hydrogen_bonds_accepted": 0}, {"atoms": "Hf2–F1", "group": "F", "length_ang": 1.996, "bond_order": 0.67, "charge": -0.58, "hydrogen_bonds_accepted": 0, "angle_from_the_leaving_atom": 80}, {"atoms": "Hf2–F3", "group": "F", "length_ang": 2.023, "bond_order": 0.59, "charge": -0.58, "hydrogen_bonds_accepted": 1, "angle_from_the_leaving_atom": 85}, {"atoms": "Hf2–F4", "group": "F", "length_ang": 1.989, "bond_order": 0.67, "charge": -0.59, "hydrogen_bonds_accepted": 0, "angle_from_the_leaving_atom": 86}, {"atoms": "Hf2–O6", "group": "O(P)", "length_ang": 2.194, "bond_order": 0.47, "charge": -0.99, "hydrogen_bonds_accepted": 0, "angle_from_the_leaving_atom": 134}, {"atoms": "Hf2–O9", "group": "OH(P)", "length_ang": 2.333, "bond_order": 0.31, "charge": -0.82, "hydrogen_bonds_accepted": 0, "angle_from_the_leaving_atom": 73}, {"atoms": "Hf2–O13", "group": "OH₂", "length_ang": 2.256, "bond_order": 0.38, "charge": -0.67, "hydrogen_bonds_accepted": 0, "angle_from_the_leaving_atom": 154}]}], "ways_into_side_wells": [{"from": "intermediate 1", "to": "intermediate 2", "point": "saddle 3", "what": "Between the two ends of its descents, Hf2–O9 forms.", "unstable_mode_per_cm": "77i", "that_mode_mostly_changes": ["Hf2–O9"], "free_energy_at_25_C_kJ_per_mol": {"ωB97M-V": -153.8, "PBE0-D3(BJ)": -136.2, "r²SCAN-D4": -153.2, "LC-ωPBE-D3(BJ)": -150.1, "ωB97M-V in C-PCM": -174.5}, "energy_without_thermal_terms_by_ωB97M-V_kJ_per_mol": -237.7, "centre": "Hf2", "centre's_charge": 1.87, "centre's_neighbours": [{"atoms": "Hf2–N5", "group": "NH₃, which leaves", "length_ang": 2.33, "bond_order": 0.41, "charge": -0.78, "hydrogen_bonds_accepted": 0}, {"atoms": "Hf2–F1", "group": "F", "length_ang": 1.984, "bond_order": 0.67, "charge": -0.59, "hydrogen_bonds_accepted": 0, "angle_from_the_leaving_atom": 80}, {"atoms": "Hf2–F3", "group": "F", "length_ang": 1.982, "bond_order": 0.68, "charge": -0.58, "hydrogen_bonds_accepted": 0, "angle_from_the_leaving_atom": 77}, {"atoms": "Hf2–F4", "group": "F", "length_ang": 2.007, "bond_order": 0.63, "charge": -0.56, "hydrogen_bonds_accepted": 1, "angle_from_the_leaving_atom": 79}, {"atoms": "Hf2–O6", "group": "O(P)", "length_ang": 2.142, "bond_order": 0.53, "charge": -0.97, "hydrogen_bonds_accepted": 0, "angle_from_the_leaving_atom": 146}, {"atoms": "Hf2–O9", "group": "OH(P)", "length_ang": 2.801, "bond_order": 0.12, "charge": -0.86, "hydrogen_bonds_accepted": 0, "angle_from_the_leaving_atom": 146}, {"atoms": "Hf2–O13", "group": "OH₂", "length_ang": 2.253, "bond_order": 0.38, "charge": -0.69, "hydrogen_bonds_accepted": 0, "angle_from_the_leaving_atom": 120}]}], "net_reaction": {"about": "That bond's reaction with the neutral reagent, between separate molecules in the continuum with no explicit water, each at 1 mol/L but for water, which is pure. Against eight measured equilibria, ωB97M-V's net reactions are 28 kJ/mol (109%) too favourable for the four in which HF replaces a borate's OH, and 6 (47%) off on average for the rest.", "smiles": "O=P(O)(O)O + [NH2][Hf]([F])([F])[F] >> N + O=P(O)(O)[O][Hf]([F])([F])[F]", "free_energy_at_25_C_kJ_per_mol": {"ωB97M-V": -80.7, "PBE0-D3(BJ)": -78.2, "r²SCAN-D4": -79.7, "LC-ωPBE-D3(BJ)": -84.5, "CCSD(T)": -84.9, "ωB97M-V in C-PCM": -65.0}, "energy_without_thermal_terms_by_ωB97M-V_kJ_per_mol": -94.8}, "other_saddles_or_held_points": {"about": "These are the structures' own B3LYP-D4 energies, with no thermal terms, above the reactants' complex. None is on the paths above.", "list": [{"between": ["the reactants' complex", "an intermediate with the bond whole, and a new group other than water on the metal"], "is_a_saddle": true, "energy_kJ_per_mol": 31.6, "changing_bonds_ang": ["Hf–O 3.18"]}, {"between": ["intermediate 2", "an intermediate with the bond whole, and a new group other than water on the metal"], "is_a_saddle": true, "energy_kJ_per_mol": 38.1, "changing_bonds_ang": ["O–H 1.20", "O–H 1.21"]}, {"between": ["an intermediate with the bond whole, and a new group other than water on the metal", "an intermediate with the bond whole, and a new group other than water on the metal"], "is_a_saddle": true, "energy_kJ_per_mol": 47.1, "changing_bonds_ang": ["Hf–O 2.94"]}, {"between": ["intermediate 1", "an intermediate with the bond whole, and a new group other than water on the metal"], "is_a_saddle": true, "energy_kJ_per_mol": 48.8, "changing_bonds_ang": ["Hf–O 2.94", "Hf–O 2.28"]}, {"between": ["intermediate 2", "an intermediate with the bond whole, and a new group other than water on the metal"], "is_a_saddle": true, "energy_kJ_per_mol": 51.8, "changing_bonds_ang": ["Hf–O 3.18"]}]}, "starts_in_the_search": 10339, "series": ["MF₃–NH₂, in which what changes is the element M", "HfF₃–NH₂ with each etchant"], "structures_ang": {"the separate cluster": ["N -0.289 0.734 0.953", "Hf 0.154 -0.450 -0.626", "F 2.086 -0.776 -0.618", "F -0.419 0.489 -2.238", "F -0.733 -2.159 -0.303", "H -0.508 1.731 0.903", "H -0.292 0.431 1.929"], "the reactants' complex": ["F -0.315 2.785 -0.535", "Hf -0.189 0.989 -1.399", "F -1.794 0.289 -2.347", "F 1.462 0.676 -2.461", "N -0.438 2.460 -3.197", "O 0.222 -3.450 2.598", "P 0.337 -1.888 2.261", "O -1.066 -1.405 2.065", "O 1.018 -1.221 3.551", "O 1.320 -1.656 1.140", "O 0.028 -1.275 -1.159", "O -1.524 0.580 0.406", "O 1.395 0.875 0.274", "H -1.325 2.971 -3.156", "H 0.306 3.163 -3.224", "H 1.076 -3.895 2.739", "H -0.419 1.973 -4.098", "H 0.463 -1.240 4.350", "H 0.525 -1.570 -0.345", "H -0.810 -1.764 -1.157", "H -1.631 1.353 0.982", "H -1.343 -0.199 1.020", "H 1.209 1.479 1.011", "H 1.493 -0.030 0.683"], "saddle 1": ["F 0.897 -1.331 2.325", "Hf 0.261 -0.254 0.783", "F -0.820 1.313 0.072", "F 1.776 0.413 -0.359", "N 1.262 1.402 2.074", "O 1.299 0.639 -3.005", "P -0.239 0.168 -3.043", "O -0.410 -0.895 -1.974", "O -1.088 1.452 -2.582", "O -0.592 -0.141 -4.453", "O 1.075 -2.127 -0.232", "O -1.583 -1.448 0.256", "O -1.314 0.155 2.428", "H 2.264 1.215 2.180", "H 1.183 2.323 1.635", "H 1.652 0.631 -2.085", "H 0.878 1.488 3.019", "H -1.075 1.556 -1.600", "H 0.719 -2.046 -1.150", "H 0.768 -2.981 0.116", "H -2.438 -1.107 0.567", "H -1.582 -1.406 -0.733", "H -1.809 0.990 2.406", "H -1.085 -0.010 3.357"], "intermediate 1": ["F 2.311 -2.426 0.254", "Hf 1.740 -0.536 0.091", "F 2.002 -0.435 -1.889", "F 3.503 0.256 0.530", "N 1.044 1.701 -0.170", "O -0.287 -0.960 -0.060", "P -1.764 -0.629 -0.286", "O -1.879 0.485 -1.391", "O -2.319 -1.986 -0.921", "O -2.534 -0.211 0.919", "O -1.069 0.000 3.166", "O -0.216 0.208 -3.367", "O 1.307 -0.253 2.219", "H 0.646 2.090 0.690", "H 1.815 2.320 -0.439", "H 0.368 -0.171 2.618", "H 0.324 1.801 -0.893", "H -3.280 -1.995 -1.071", "H -1.666 -0.090 2.376", "H -1.309 -0.730 3.757", "H 0.640 -0.001 -2.936", "H -0.065 1.034 -3.852", "H -1.250 0.386 -2.185", "H 1.939 0.141 2.840"], "saddle 2": ["F -2.714 -0.295 -0.629", "Hf -0.974 0.576 -0.974", "F -1.839 2.290 -0.493", "F -1.154 0.794 -2.936", "N 0.673 3.059 -1.452", "O 0.350 -1.547 2.507", "P 0.912 -0.278 1.756", "O -0.247 0.373 0.989", "O 1.357 0.674 2.946", "O 2.111 -0.547 0.909", "O -0.575 -1.653 -1.257", "O 1.242 0.351 -1.454", "O -1.202 -3.062 0.968", "H 0.544 3.492 -0.534", "H -0.033 3.469 -2.068", "H -0.237 -2.145 1.954", "H 1.578 3.390 -1.800", "H 0.658 0.909 3.581", "H -0.838 -2.233 -0.494", "H 0.327 -1.915 -1.501", "H 1.447 1.311 -1.531", "H 1.741 0.009 -0.659", "H -2.143 -3.012 1.204", "H -0.985 -4.009 0.968"], "the products' complex": ["F 0.691 3.198 1.003", "Hf 0.145 1.318 1.273", "F -1.798 1.737 0.989", "F -0.001 1.337 3.257", "N -3.141 -0.181 -0.604", "O -0.473 0.065 -2.929", "P 0.287 -0.530 -1.635", "O 0.454 0.678 -0.656", "O -0.710 -1.509 -1.037", "O 1.629 -1.078 -2.037", "O 2.214 0.652 1.606", "O -0.493 -0.839 1.502", "O 3.512 -0.669 -0.188", "H -3.841 -0.734 -0.100", "H -2.814 0.600 -0.006", "H 0.080 0.648 -3.475", "H -2.307 -0.776 -0.838", "H 3.800 -1.536 0.138", "H 2.750 0.115 0.921", "H 2.614 0.532 2.480", "H -0.647 -1.276 0.610", "H -1.228 -1.081 2.088", "H -3.559 0.191 -1.463", "H 2.837 -0.862 -0.899"], "intermediate 2": ["F 0.340 2.191 -2.502", "Hf -0.136 0.677 -1.290", "F -0.352 1.947 0.270", "F 0.398 -0.693 -2.631", "N 2.140 0.868 -0.842", "O -1.749 -0.599 -0.526", "P -1.087 -1.578 0.462", "O -1.138 -3.028 0.181", "O 0.392 -0.934 0.313", "O -1.566 -1.297 1.931", "O 2.478 -1.890 1.396", "O -1.514 1.212 2.582", "O -2.063 1.270 -2.303", "H 2.334 1.050 0.147", "H 2.560 1.637 -1.373", "H 2.739 -2.736 0.995", "H 2.663 0.021 -1.087", "H 1.225 -1.346 0.759", "H -1.578 -0.316 2.208", "H 2.330 -2.094 2.335", "H -1.113 1.599 1.771", "H -2.402 1.598 2.638", "H -2.073 1.768 -3.136", "H -2.829 0.673 -2.297"], "saddle 3": ["F 0.969 -0.635 -1.790", "Hf -0.632 0.226 -0.995", "F -1.805 1.721 -1.559", "F -1.500 -1.488 -0.417", "N -1.531 -0.529 -3.007", "O -1.046 0.858 1.010", "P 0.034 0.520 2.061", "O 0.705 1.657 2.733", "O 1.041 -0.373 1.171", "O -0.569 -0.472 3.119", "O -1.930 -2.421 2.073", "O 3.123 1.024 0.257", "O 0.888 1.890 -0.997", "H -2.556 -0.511 -2.999", "H -1.238 0.053 -3.799", "H -1.820 -2.200 1.122", "H -1.251 -1.490 -3.226", "H 1.903 0.074 0.935", "H -1.102 -1.254 2.743", "H -1.488 -3.276 2.192", "H 3.583 1.622 0.868", "H 3.819 0.581 -0.255", "H 0.621 2.745 -0.623", "H 1.781 1.678 -0.615"]}, "run_times": ["search by a learned potential (OrbMol-v2) plus a model of solvation (24 atoms): 527 s on 32 vCPUs (AMD EPYC).", "convergence of saddles, with the descents to their ends, by B3LYP-D4 in C-PCM water, in PySCF, 10 runs (24 atoms): 365 to 947 s each on 8 vCPUs (AMD EPYC, Intel Xeon).", "relaxation of the lowest candidates by B3LYP-D4 in C-PCM water, in PySCF, 5 runs (24 atoms): 353 to 793 s each on 8 vCPUs (AMD EPYC).", "search by a learned potential (OrbMol-v2) plus a model of solvation, 5 runs (11 to 24 atoms): 69 to 1,730 s each on 16 vCPUs (AMD EPYC, Intel Xeon).", "vibrations by B3LYP-D4 in C-PCM water, in PySCF, 10 runs (11 to 24 atoms): 98 to 1,140 s each on 16 vCPUs (AMD EPYC, Intel Xeon).", "def2-TZVPD single points in PySCF, in four functionals in SMD water, and in ωB97M-V also in C-PCM and a vacuum, 13 runs (24 atoms): 521 to 843 s each on 8 vCPUs (AMD EPYC, Intel Xeon).", "search by a learned potential (OrbMol-v2) plus a model of solvation, 3 runs (4 to 8 atoms): 14 to 161 s each on 4 vCPUs (AMD EPYC).", "relaxation of the lowest candidates by B3LYP-D4 in C-PCM water, in PySCF, 6 runs (4 to 17 atoms): 19 to 770 s each on 4 vCPUs (AMD EPYC, Intel Xeon).", "vibrations by B3LYP-D4 in C-PCM water, in PySCF, 3 runs (4 to 8 atoms): 12 to 86 s each on 4 vCPUs (AMD EPYC).", "def2-TZVPD single points in PySCF, in four functionals in SMD water, and in ωB97M-V also in C-PCM and a vacuum, 6 runs (4 to 17 atoms): 14 to 395 s each on 4 vCPUs (AMD EPYC, Intel Xeon)."]}